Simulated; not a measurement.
{"formula": "Sr6Au2O", "space_group": "P2_1/c", "property": "band gap", "method": {"name": "HSE06, without phonons or spin–orbit coupling", "program": "dft", "known_error": "In our tests HSE06 closed several narrow gaps, of up to 0.3 eV, and an optical one of 0.75 eV. A zero can also be false where the real crystal has a lower symmetry."}, "notes": ["The calculation keeps the crystal's symmetry, so it could miss a gap that needs orbitals or charges to order, or atoms to pair."], "structure": {"cell": {"a": 7.201, "b": 8.069, "c": 12.313, "beta": 123.38}, "sites": [["Sr", "4e", 0.1099, 0.0337, 0.2347], ["Sr", "4e", 0.2198, 0.6992, 0.0625], ["Sr", "4e", 0.359, 0.1647, 0.0567], ["Au", "4e", 0.2955, 0.1081, 0.7555], ["O", "2a", 0, 0, 0]], "relaxed_in": "r²SCAN", "starting_structure": "a calculated one from the Alexandria database"}, "values": {"band_gap_eV": 0.0, "band_gap_with_spin_orbit_eV": null}, "ground_state": {"method": "r²SCAN", "program": "dft", "energy_above_hull_meV_per_atom": 50, "band_gap_eV": 0.0, "band_gap_with_spin_orbit_eV": 0.0, "magnetic_order": "none"}, "notes_on_the_results": {"notes": ["HSE06 with spin–orbit coupling wasn't run, since so plain a metal would have no gap with it either."]}, "run_times": {"this_property": ["HSE06 single point with band energies (18 atoms, 36 k-points, bands at 14 k-points): 87 s on 32 vCPUs (Intel Xeon)."]}}